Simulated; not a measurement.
{"formula": "CrTiVSe4", "space_group": "Cm", "property": "piezoelectric response", "method": {"name": "r²SCAN, from the Berry phases and stresses of strained cells, the Born charges and the vibrations at Γ, at 0 K, with those charges from Berry phases, and with the electronic permittivity in PBEsol+U (U = 2.8 eV on Cr, 4 eV on Ti and 2.4 eV on V), in its magnetic order", "program": "dft", "known_error": "In our tests of r²SCAN on three crystals like wurtzite, d₃₃ was 2 to 20% from the measured one, and a soft crystal's coefficients, or those whose electrons' and atoms' parts largely cancel, can be much further off; none of those tests was on a magnet."}, "notes": ["The coefficients are the independent ones of one domain, in Voigt's notation, with x along a and y in the plane of a and b. e is for a held strain, and d for a free crystal. Both change sign in the inverted crystal.", "The remaining notes are on the crystal's structure and ground state.", "r²SCAN can choose the wrong magnetic order, or give one to a crystal that really has none."], "caution": "The crystal's structure or ground state is in some doubt; see the notes after the results.", "structure": {"cell": {"a": 13.449, "b": 3.649, "c": 6.382, "beta": 117.01}, "sites": [["Cr", "2a", 0, 0, 0], ["Ti", "2a", 0.4848, 0, 0.4303], ["V", "2a", 0.742, 0, 0.7253], ["Se", "2a", 0.1095, 0, 0.7518], ["Se", "2a", 0.3799, 0, 0.7032], ["Se", "2a", 0.6237, 0, 0.2631], ["Se", "2a", 0.861, 0, 0.1708]], "relaxed_in": "r²SCAN", "starting_structure": "a calculated one, made by putting other elements into a structure from the Materials Project or the Crystallography Open Database and relaxing it with the learned potential PET-OMat"}, "values": {"largest_longitudinal_e_C_per_m2": 0.27, "largest_longitudinal_d_pC_per_N": 2.1, "largest_shear_d_pC_per_N": 3.6, "size_of_hydrostatic_d_pC_per_N": 3.0, "largest_longitudinal_g_mV_m_per_N": 13.5, "largest_thickness_coupling_k2_percent": 0.3, "largest_shear_thickness_coupling_k2_percent": 0.4, "largest_clamped_film_e31f_C_per_m2": 0.29, "largest_harvesting_figure_GPa": 0.61, "e_C_per_m2": {"e11": 0.06, "e12": 0.18, "e13": 0.28, "e15": -0.07, "e24": 0.14, "e26": 0.07, "e31": 0.07, "e32": 0.26, "e33": -0.01, "e35": 0.03}, "d_pC_per_N": {"d11": -0.5, "d12": 1.1, "d13": 2.0, "d15": -2.2, "d24": 2.8, "d26": 1.1, "d31": 0.2, "d32": 2.2, "d33": -0.8, "d35": 0.8}, "elastic_constants_GPa": {"C11": 119, "C12": 33.8, "C13": 30.1, "C22": 125, "C23": 37.1, "C33": 141, "C44": 50.4, "C55": 43.7, "C66": 47.2, "C15": -10.8, "C25": 3.4, "C35": 9.1, "C46": 5.8}}, "ground_state": {"method": "r²SCAN", "program": "dft", "energy_above_hull_meV_per_atom": 26, "magnetic_order": "antiferromagnetic"}, "notes_on_the_results": {"notes": ["Perturbation theory here doesn't take r²SCAN with spin, so the electronic permittivity, on which k² and g rest in part, is PBEsol+U's. HSE06 gave no electronic permittivity. The electrons, or their response, did not reach self-consistency. So PBEsol stood in for HSE06, with a U of 2.8 eV on Cr, 4 eV on Ti and 2.4 eV on V. In our tests PBEsol+U's value was 8 to 34% above HSE06's in seven magnets, and 81% in one with a narrow gap, so it doesn't compare well with another crystal's in HSE06.", "The longitudinal e is largest in size along (x, y, z) = (0.35, 0.77, 0.54), at +0.27 C/m². Of that, +0.39 comes from the electrons with the atoms held, and −0.12 from the atoms' shifts, to which the vibration at 225 cm⁻¹ (55% Ti and 35% Se, by kinetic energy) gives −0.19.", "A plate's most nearly longitudinal thickness vibration has a coupling k² of up to 0.3%, with the plate's normal along (x, y, z) = (0.41, 0.75, 0.53). Along it, the static permittivity with the cell held is 17.8, and the stiffness against stretching is 138 GPa. A shear thickness vibration's k² is up to 0.4%, with the normal along (x, y, z) = (−0.89, 0.00, 0.45). Its motion is along (x, y, z) = (0.44, 0.00, 0.90), with an e of 0.14 C/m² in size and a stiffness at zero field of 38.2 GPa. The static permittivity along that normal is 16.1.", "In a film that its substrate holds in the plane, the transverse coefficient e₃₁,f, which is the charge on its faces for a stretch in the plane, is up to 0.29 C/m² in size, with the film's normal along (x, y, z) = (1.00, 0.00, 0.05). With that normal, e₃₁,f is +0.29 C/m² for a stretch along (x, y, z) = (−0.05, 0.00, 1.00), against +0.19 for one across that. Of the +0.29, +0.31 comes from the electrons with the atoms held, and −0.02 from the atoms' shifts. The harvesting figure e₃₁,f²/ε is up to 0.61 GPa, with the normal along (x, y, z) = (0.53, 0.00, 0.85), where the film's relative permittivity is 15.0.", "In size, the largest longitudinal d is 2.1 pC/N, along (x, y, z) = (0.25, 0.82, 0.52). The largest voltage coefficient g of a plate with electrodes on its faces, which is d over the free crystal's permittivity, both along its normal, is 13.5 mV m/N, along (x, y, z) = (−0.56, 0.00, 0.83). The largest shear coefficient of any cut is 3.6 pC/N in size, with the field along (x, y, z) = (−0.92, 0.00, 0.40), and the shear in a plane that contains the field. The hydrostatic coefficient, which is the polarisation that an equal pressure on all sides gives, is 3.0 pC/N in size.", "A comparison in PBEsol, with a U of 2.8 eV on Cr, 4 eV on Ti and 2.4 eV on V, on the crystal relaxed again, gave no result. A vibration at Γ is imaginary, at 72i cm⁻¹, so in PBEsol+U the crystal would distort, unless zero-point motion or heat holds it. The response to a strain is given only at a minimum. That vibration's kinetic energy is 75% Ti and 20% Se. Moving the atoms along the vibration at 72i cm⁻¹ would lower the space group to P1. That relaxation, and any run in PBEsol with phonons or Berry phases, count in this record's times, but not in its values.", "The remaining notes are on the crystal's structure and ground state.", "Against the structure on which the magnetic orders were first compared, the lowest one's relaxation shifts atoms by up to 0.10 Å.", "Calculated moments can open a gap as narrow as this crystal's in one that is really a metal, as r²SCAN's do in TaSe₂, though a real gap may also be wider."]}, "run_times": {"this_property": ["r²SCAN finite-difference Γ-point phonons with their ground state (14 atoms, 160 k-points, spin-polarised): 14 min on 16 vCPUs (AMD EPYC).", "r²SCAN single point with Berry-phase polarisation, 15 runs (14 atoms, 10×10×10 k-mesh, spin-polarised): 2.0 to 7.2 min each on 16 vCPUs, summing to 50 min.", "r²SCAN single point with Berry-phase polarisation, 23 runs (14 atoms, spin-polarised): from 3.1 min (10×10×10 k-mesh) to 8.7 min (13×13×13 k-mesh) on 32 vCPUs, summing to 2.0 h.", "HSE06 single point (14 atoms, 36 k-points, spin-polarised): 50 s on 16 vCPUs (AMD EPYC).", "HSE06 DFPT permittivity and Born charges with their ground state, stopped by an error, 2 runs (14 atoms, 36 k-points, spin-polarised): 26 to 29 min each on 32 vCPUs (Intel Xeon).", "PBEsol+U single point, 6 runs (14 atoms, spin-polarised): from 9 s (20 k-points, light settings) to 23 s (40 k-points) on 4 vCPUs (AMD EPYC), summing to 1.7 min.", "PBEsol+U single point, 2 runs (14 atoms, 160 k-points, spin-polarised): 20 to 22 s each on 16 vCPUs (AMD EPYC).", "PBEsol+U search for the lowest filling of the orbitals, 3 runs (14 atoms, 15 k-points, spin-polarised, light settings): 9 s to 2.4 min each on 4 vCPUs (AMD EPYC), summing to 2.7 min.", "PBEsol+U single point with band energies, 6 runs (14 atoms, 160 k-points, spin-polarised): from 22 s (bands at 20 k-points) to 49 s (bands at 127 k-points) on 16 vCPUs, summing to 3.1 min.", "PBEsol+U DFPT permittivity and Born charges with their ground state (14 atoms, 160 k-points, spin-polarised): 35 min on 32 vCPUs (Intel Xeon).", "PBEsol+U relaxation (14 atoms, 80 k-points, spin-polarised, 7 steps): 36 s on 16 vCPUs (AMD EPYC).", "PBEsol+U DFPT Γ-point phonons, permittivity and Born charges with their ground state (14 atoms, 160 k-points, spin-polarised): 2.3 h on 32 vCPUs (Intel Xeon).", "Together these used 205 vCPU-hours."]}}